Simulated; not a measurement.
{"formula": "CuZn2Ga6", "space_group": "R3", "property": "Bader charges", "method": {"name": "r²SCAN, with Bader's analysis of the density", "program": "our DFT code", "known_error": "In our tests on over 100 crystals, our DFT code's and VASP's mean charges of an element differed by 0.01 e in the median, and by about 0.3 e at most, in perchlorates, where our DFT code's match a calculation with all the electrons."}, "notes": ["Sites are numbered by element in the order of the structure's list, and are given only where an element's atoms differ by 0.05 e or more.", "A Bader charge is not an oxidation state: in a salt it's usually smaller, and in an alloy it also counts how the atoms share the space.", "Our own script averages the atoms' charges, and gives any maximum of the density on a bond between two like atoms of a non-metal or metalloid to those atoms.", "Electrons between the atoms, as in an electride, count as an atom's unless the density has a maximum there."], "structure": {"cell": {"a": 5.988, "c": 14.885}, "sites": [["Cu", "3a", 0, 0, 0], ["Zn", "3a", 0, 0, 0.1674], ["Zn", "3a", 0, 0, 0.3331], ["Ga", "9b", 0.0352, 0.6029, 0.2316], ["Ga", "9b", 0.0699, 0.4204, 0.4094]], "relaxed_in": "r²SCAN", "starting_structure": "a calculated one from the Alexandria database"}, "values": {"mean_charges_e": {"Cu": -0.3, "Zn": 0.01, "Ga": 0.05}, "charges_of_unlike_sites_e": {"Zn1": -0.07, "Zn2": 0.09, "Ga1": 0.09, "Ga2": 0.01}, "mean_basin_volumes_Å3": {"Cu": 14.7, "Zn": 15.9, "Ga": 17.9}}, "ground_state": {"method": "r²SCAN", "program": "our DFT code", "energy_above_hull_meV_per_atom": 143, "magnetic_order": "none"}, "run_times": {"this_property": ["Our DFT code, r²SCAN single point with Bader charges (9 atoms, 8×8×8 k-mesh): 61 s on 4 vCPUs (Intel Xeon)."]}}